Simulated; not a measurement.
{"formula": "CrNi4Cu", "space_group": "P4/mmm", "property": "magnetic ground state among collinear orders", "method": {"name": "r²SCAN", "program": "dft", "known_error": "On metals of V to Ni other than oxides and halides in our tests, it told rightly whether a magnet has a net moment or is an antiferromagnet in 82 of 96, made strong magnets' net moments 14% too large on average, and gave moments to 13 of 22 that have no magnetic order. Its competing phases and elements may have used any of our builds. Put on one zero, their energies agreed within 0.13 meV per atom in nine of ten, but about one magnetic run in fifty ended in another state."}, "notes": ["The moments are spins alone, and a site's is that within a sphere whose radius is about 0.4 of its atom's shortest bond.", "A label such as Ni1 counts that element's sites, in the structure's order.", "Moments that are too large can reverse the polarisation's sign, as they do in iron.", "r²SCAN puts the magnetic metals Cr, Fe and Co too low in energy beside many of their compounds, so one that has been made can seem unstable, most of all where that element is among its competing phases.", "In our tests r²SCAN made most magnetic metals' net moments too large, a few by over half. A weak moment can be several times too large, and even a large one may not be real."], "caution": "Some of these results are doubtful; see the notes after them.", "structure": {"cell": {"a": 2.489, "c": 10.628}, "sites": [["Cr", "1a", 0, 0, 0], ["Ni", "2g", 0, 0, 0.3336], ["Ni", "2h", 0.5, 0.5, 0.1737], ["Cu", "1d", 0.5, 0.5, 0.5]], "relaxed_in": "r²SCAN", "starting_structure": "a calculated one from the Alexandria database"}, "values": {"magnetic_order": "ferrimagnetic", "kind_of_order_is_decided_in_this_method": true, "net_moment_μB_per_formula_unit": 1.56, "magnetisation_T": 0.28, "site_moments_μB": {"Cr": [2.46, -2.55], "Ni1": [0.46, 0.43], "Ni2": 0.45}, "spin_polarisation_at_fermi_level_percent": -48, "list_of_orders": [{"order": "the ground state's order (spins opposed in all of the Cr–Cr pairs at 2.49 Å and half of the Cr–Ni2 pairs at 2.55 Å)", "energy_meV_per_magnetic_atom": -460}, {"order": "spins opposed in all of the Cr–Cr pairs at 2.49 Å (no moment on Ni)", "energy_meV_per_magnetic_atom": -415}, {"order": "spins opposed in all of the Cr–Cr pairs at 2.49 Å (0.1 μB on Ni)", "energy_meV_per_magnetic_atom": -392}, {"order": "parallel spins (0.8 μB on Cr)", "energy_meV_per_magnetic_atom": 0}]}, "ground_state": {"method": "r²SCAN", "program": "dft", "energy_above_hull_meV_per_atom": 42}, "notes_on_the_results": {"notes": ["By their coarse meshes of k-points, the list's energies can be several meV off.", "The polarisation is averaged over about 0.1 eV, and is negative since it favours the minority spin.", "Spins are opposed in all of the Cr–Cr pairs at 2.49 Å and in none at 3.52 Å.", "This is the lowest state found from 45 collinear starts. The list's distances and energies, per Cr, are from rougher runs with fewer k-points, on one structure close to the final one. With the two compared states relaxed and with the full k-points, this state lies 390 meV per Cr below parallel spins. The list leaves out further states, from −146 up."]}}